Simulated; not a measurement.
{"formula": "Ti4Nb2Mn", "space_group": "C2/m", "property": "a calculation that gave no result", "of": {"calculation": "magnetocrystalline anisotropy", "settings": {"functional": "r2SCAN", "self-consistent": false}}, "method": {"name": "magnetocrystalline anisotropy, for the crystal as relaxed in r²SCAN", "program": "dft"}, "caution": "The crystal's structure or ground state is in some doubt; see the notes after the results.", "structure": {"cell": {"a": 10.273, "b": 3.074, "c": 7.341, "beta": 98.87}, "sites": [["Ti", "4i", 0.1369, 0, 0.4469], ["Ti", "4i", 0.3037, 0, 0.8654], ["Nb", "4i", 0.4302, 0, 0.2566], ["Mn", "2a", 0, 0, 0]], "relaxed_in": "r²SCAN", "starting_structure": "a calculated one from the Alexandria database"}, "ground_state": {"method": "r²SCAN", "program": "dft", "energy_above_hull_meV_per_atom": 68, "magnetic_order": "antiferromagnetic"}, "notes_on_the_results": {"notes": ["The anisotropy is not settled, since the spins' response to spin–orbit coupling could not be solved.", "The remaining notes are on the crystal's structure and ground state.", "DFT often gives a metal weak moments that the real one lacks, so this one's may not be real.", "In its magnetic order, a distortion strains the crystal by up to 0.5%, which is averaged out in the structure that is given."]}, "run_times": {"this_calculation": ["r²SCAN single point with force-theorem magnetic anisotropy, stopped by an error (14 atoms, 168 k-points, spin-polarised): 2.4 min on 16 vCPUs (AMD EPYC)."]}}